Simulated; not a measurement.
{"formula": "InAsSe", "space_group": "Pnma", "property": "dielectric response", "method": {"name": "r²SCAN perturbation theory for the field, and r²SCAN+rVV10 finite displacements for the vibrations, at 0 K", "program": "dft", "known_error": "In our tests against measurements, in r²SCAN, electronic permittivities of main-group and closed-shell compounds were typically 4% too high (65 crystals), and static ones under 20 were 4% off (85, mostly measured at room temperature)."}, "notes": ["In our tests on crystals that have gaps under 1.5 eV and no Pb or Bi, the electronic permittivity was up to 40% off.", "The indices and the reflectance, at normal incidence, hold well below the gap and above the vibrations, and the polarisability is by Clausius and Mossotti's relation. A single permittivity is a mean over directions, and the single index and the reflectance follow from the mean electronic permittivity. The principal indices are listed lowest first, and the birefringence is their spread.", "Tensors have x along a and y in the plane of a and b, and a Born tensor is that of the atom at its site's listed position, with a row for each direction of the field.", "The listed frequencies are harmonic, at Γ and transverse, with each degenerate set given once. Stability away from Γ wasn't calculated."], "caution": "Some of these results are doubtful; see the notes after them.", "values": {"static_permittivity": 12.6, "electronic_permittivity": 9.49, "ionic_permittivity": 3.07, "refractive_index": 3.08, "principal_refractive_indices": [2.955, 3.06, 3.22], "birefringence": 0.265, "reflectance_below_the_gap": 0.26, "electronic_polarisability_Å3_per_formula_unit": 14.2, "static_permittivity_tensor": [[12.6, 0, 0], [0, 13.9, 0], [0, 0, 11.2]], "electronic_permittivity_tensor": [[9.37, 0, 0], [0, 10.4, 0], [0, 0, 8.73]], "born_charges_e": [{"site": "In", "mean": 2.68, "tensor": [[3.0, 0, 0.53], [0, 2.86, 0], [-0.19, 0, 2.19]]}, {"site": "As", "mean": -0.33, "tensor": [[-0.78, 0, 0.02], [0, -0.17, 0], [0.06, 0, -0.05]]}, {"site": "Se", "mean": -2.35, "tensor": [[-2.22, 0, -0.5], [0, -2.69, 0], [0.18, 0, -2.14]]}], "infrared_active_frequencies_cm-1": [10, 42, 61, 67, 72, 138, 138, 175, 177, 177, 232, 232], "permittivity_that_each_adds": [0.01, 0.03, 0.0, 0.12, 0.03, 0.42, 0.72, 0.29, 0.01, 1.05, 0.07, 0.32], "other_optical_frequencies_cm-1": [35, 59, 60, 66, 67, 68, 97, 103, 145, 146, 177, 180, 182, 184, 185, 190, 191, 238, 245, 260, 261], "highest_polar_longitudinal_frequency_cm-1": 245}, "structure": {"cell": {"a": 7.496, "b": 3.895, "c": 11.003}, "sites": [["In", "4c", 0.1605, 0.25, 0.0845], ["As", "4c", 0.0074, 0.25, 0.4242], ["Se", "4c", 0.0491, 0.25, 0.8461]], "relaxed_in": "r²SCAN+rVV10", "starting_structure": "a calculated one from the Alexandria database"}, "ground_state": {"method": "r²SCAN+rVV10", "program": "dft", "energy_above_hull_meV_per_atom": 41, "magnetic_order": "none"}, "notes_on_the_results": {"notes": ["Light that passes straight through the layers has indices of 3.060 and 3.220, which differ by 0.160. The least direct gap is only 0.93 eV in r²SCAN, whose gaps are usually too narrow, so the electronic permittivity and the figures that follow from it may be too large. In our tests r²SCAN's ε∞ was 7% above measurement in GaAs, but 29% in Cu₂O, whose band edge has d states.", "For a field straight across the layers the static permittivity is 11.2. Of the 3.07 that the ions add to the mean permittivity, 1.05 comes from the vibration at 177 cm⁻¹ (kinetic energy 63% Se and 37% In), 0.72 from that at 138 cm⁻¹ (67% Se, 23% In and 10% As) and 0.42 from that at 138 cm⁻¹ (69% Se and 22% In). The lowest vibration that adds 0.1 or more is at 67 cm⁻¹ (72% As and 20% In), and adds 0.12. The polar vibrations' mean frequency, weighted by what each adds and taken over inverse squares, is 145 cm⁻¹. That leaves out those under 67 cm⁻¹, which together add only 0.04.", "The lowest optical vibration's kinetic energy is 43% In, 29% Se and 28% As, and the highest one's 56% As and 35% In.", "The lowest frequency is too near zero to tell whether the crystal would distort, since for such a vibration a real one under 20 cm⁻¹ can't be told from an imaginary one.", "The structure's symmetry forbids piezoelectricity.", "The remaining notes are on the crystal's structure and ground state.", "At its size, the gap in r²SCAN+rVV10 is typically 20 to 40% too narrow, by our tests, and can be under half the real one."]}, "run_times": {"this_property": ["r²SCAN+rVV10 finite-difference Γ-point phonons with their ground state (12 atoms, 72 k-points): 5.0 min on 4 vCPUs (AMD EPYC).", "r²SCAN DFPT permittivity and Born charges with their ground state (12 atoms, 72 k-points, 200-point k-mesh for the density and further k-points of its own for the field's response): 3.8 min on 16 vCPUs (AMD EPYC).", "Together these used 80 vCPU-minutes."]}}